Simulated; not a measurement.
{"formula": "TiNbO4", "space_group": "I4_1md", "property": "lattice thermal conductivity", "of": {"temperature_K": 300}, "method": {"name": "harmonic phonons by finite displacements in r²SCAN+U", "program": "Our DFT code for the forces and phonopy 4.13 for the interpolation, with our own scripts for the force constants and sums", "known_error": "In our tests of r²SCAN, 11 of 136 crystals with a measured structure had an imaginary mode, and in 7 crystals whose lowest mode was at 20i to 73i cm⁻¹, VASP's lay within 9 cm⁻¹ of it."}, "notes": ["Its magnetic state has less symmetry than its space group, as has any distortion that comes with it, which can split modes, and where it makes two kinds of one named point, the softer is listed.", "Wavevectors q are in the reciprocal axes of the conventional cell.", "The remaining notes are on the crystal's structure and ground state.", "r²SCAN+U can choose the wrong magnetic order, or give one to a crystal that really has none.", "A U can give moments to a compound with one d electron that really has none, as it does the metal SrVO₃, and VO₂, whose ions really pair."], "values": {"conductivity_W_per_m_K": null}, "structure": {"cell": {"a": 6.682, "c": 6.128}, "sites": [["Ti", "4a", 0, 0, 0], ["Nb", "4a", 0, 0, 0.4877], ["O", "8b", 0, 0.1986, 0.7403], ["O", "8b", 0, 0.2029, 0.262]], "relaxed_in": "r²SCAN+U (U = 1.4 eV on Ti)", "starting_structure": "a guess, made by putting other elements into another crystal's structure, and relaxing or resizing it with learned potentials"}, "ground_state": {"method": "r²SCAN+U", "program": "our DFT code", "energy_above_hull_meV_per_atom": 0, "magnetic_order": "antiferromagnetic"}, "notes_on_the_results": {"notes": ["No conductivity was calculated, since the Boltzmann equation needs every phonon to be real.", "There are imaginary modes at 3 of the 6 wavevectors that were calculated. The lowest calculated mode is 18i cm⁻¹ at q = (1/2, 0, 1/2). It has 85% of its kinetic energy on Nb and 12% on Ti, and moves the atoms mostly perpendicular to c. Nb moves furthest. So the crystal would probably distort at 0 K, unless zero-point motion prevents it. Heat can make such a structure stable, which harmonic phonons can't show. The interpolation between the waves goes down to 61i cm⁻¹, which may be its own error."]}, "run_times": {"this_property": ["Our DFT code, r²SCAN+U single point, 183 runs (spin-polarised): from 41 s (24 atoms, 180 k-points) to 9.0 min (48 atoms, 90 k-points) on 16 vCPUs, summing to 8.1 h.", "Our DFT code, PBEsol+U single point, 4 runs (24 atoms, spin-polarised): from 9 s (18 k-points, light settings) to 39 s (32 k-points) on 4 vCPUs (AMD EPYC), summing to 88 s.", "Our DFT code, PBEsol+U single point (24 atoms, 128 k-points, spin-polarised): 22 s on 16 vCPUs (AMD EPYC).", "Our DFT code, PBEsol+U search for the lowest filling of the orbitals, 2 runs (24 atoms, 16 k-points, spin-polarised, light settings): 9 to 61 s each on 4 vCPUs (AMD EPYC).", "Our DFT code, PBEsol+U relaxation (24 atoms, 32 k-points, spin-polarised, 6 steps): 16 s on 16 vCPUs (AMD EPYC).", "Our DFT code, PBEsol+U single point with band energies, 2 runs (24 atoms, 128 k-points, spin-polarised): 25 s (bands at 22 k-points) and 35 s (bands at 76 k-points) on 16 vCPUs (AMD EPYC).", "Our DFT code, PBEsol+U DFPT permittivity and Born charges with their ground state (24 atoms, 63 k-points, 256-point k-mesh for the field's response in a reduced basis, spin-polarised): 6.5 min on 32 vCPUs (AMD EPYC).", "phonopy, phonon spectrum and thermal properties from given force constants (12 atoms): 5 s on 4 vCPUs (AMD EPYC).", "phonopy, phonon density of states from given force constants (12 atoms): 3 s on 4 vCPUs (AMD EPYC).", "Together these used 134 vCPU-hours."]}}